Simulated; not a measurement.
{"formula": "Ca2AlNbO6", "space_group": "P2_1/c", "property": "the electronic and static permittivities, Born charges and optical vibrations at Γ", "method": {"name": "the dielectric response, starting from the crystal as relaxed in BLYP", "program": "our DFT code", "run_in": "BLYP", "as_run": ["Our DFT code calculated the response to a field and the vibrations at Γ by perturbation theory in BLYP, for the relaxed crystal."], "by_quantity": ["birefringence: BLYP, of the electrons alone, at long wavelengths; in size", "refractive index: BLYP, of the electrons alone, at long wavelengths"], "in_general": "Perturbation theory gives the electronic permittivity and, except in most magnets, the Born charges. Where it can't take the ground state's functional, another stands in. Harmonic vibrations give the ions' part. Against measurements, r²SCAN's electronic permittivity was typically 5% off (HSE06's 2%), at worst 31% high or 66% low, and the top frequency 3%. Across 120 crystals, r²SCAN's static permittivity was typically 4% off below 20, and 21% above. Our DFT code gives the electrons' response and force constants. A repeat uses VASP. Our own scripts take slopes where runs give only forces or Berry phases, impose symmetry and sum rules, find the modes, and apply Gonze and Lee's formulas."}, "notes": ["Our DFT code calculated the response to a field and the vibrations at Γ by perturbation theory in BLYP, for the relaxed crystal."], "structure": {"cell": {"a": 5.437, "b": 5.521, "c": 9.438, "beta": 125.05}, "sites": [["Ca", "4e", 0.2407, 0.0388, 0.7489], ["Al", "2a", 0, 0, 0], ["Nb", "2d", 0.5, 0, 0.5], ["O", "4e", 0.1683, 0.2162, 0.4612], ["O", "4e", 0.2442, 0.7086, 0.4602], ["O", "4e", 0.3206, 0.0188, 0.2454]], "relaxed_in": "BLYP", "starting_structure": "a calculated one from the Open Quantum Materials Database"}, "values": {"electronic_permittivity": 4.51, "static_permittivity": 29.4, "refractive_index": 2.125, "birefringence": 0.019, "lowest_optical_vibration_at_Γ_in_cm⁻¹": 116, "highest_vibration_at_Γ_without_the_longitudinal_shift_in_cm⁻¹": 769, "highest_vibration_at_Γ_with_the_longitudinal_shift_in_cm⁻¹": 769}, "notes_on_the_results": {"notes": ["Electronic permittivity ε∞, with the ions held: 4.52 along b, and from 4.47 to 4.55 in the plane of a and c, with a mean of 4.51. Well below the gap and above the vibrations, the mean gives a refractive index of 2.125, and the birefringence is 0.019.", "Born charges in e, as means over directions: Ca +2.48, Al +4.06, Nb +6.17, O1 −2.52 (principal values −3.82, −1.88 and −1.86), O2 −2.54 (principal values −3.93, −1.88 and −1.82), O3 −2.53 (principal values −3.86, −1.96 and −1.77).", "Static permittivity, with the ions free and the cell held: 29.5 along b, and from 27.7 to 31.0 in the plane of a and c, with a mean of 29.4. Of the 24.9 that the ions add to the mean, 3.54 comes from the vibration at 161 cm⁻¹ (kinetic energy 48% O and 44% Ca), 3.08 from that at 278 cm⁻¹ (49% O, 36% Nb and 11% Al) and 2.56 from that at 266 cm⁻¹ (61% O, 23% Nb and 12% Al). The lowest vibration that adds 0.1 or more is at 121 cm⁻¹ (47% Ca and 46% Nb), and adds 0.20. The polar vibrations' mean frequency, weighted by what each adds and taken over inverse squares, is 220 cm⁻¹.", "Optical vibrations at Γ, without the longitudinal shift, run from 116 to 769 cm⁻¹, and number 57. The lowest one's kinetic energy is 47% Nb, 37% Ca and 14% O, and the highest one's 100% O. With the field that a long polar wave brings, the polar vibrations reach 735 cm⁻¹ at most, so the highest frequency is still the 769 of one that isn't polar."]}, "run_times": {"this_calculation": ["Our DFT code, BLYP DFPT Γ-point phonons, permittivity and Born charges with their ground state (20 atoms, 36 k-points, 144-point k-mesh for the field's response in a reduced basis): 3.9 min on 16 vCPUs (Intel Xeon)."]}}